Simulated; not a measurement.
{"material": "amorphous Si₆₆Al₃₄ oxynitride with 11% N", "nominal_atomic_percent": {"Al": 12.43, "N": 6.98, "O": 56.45, "Si": 24.14}, "how_its_cells_were_made": "The learned potential PET-MAD-S 1.6 cooled 6 melts of about 101 atoms (starting temperature 3900 to 4400 K) at 86 to 97 K/ps, with its pressure corrected to DFT's, to 45% of their starting temperature, and then to 300 K in a few ps. VASP, in r²SCAN+rVV10 without spin, then relaxed each glass's atoms and volume at 0 K. Springs kept the hot anions from pairing. So fast a quench leaves more disorder than a real glass has, and the composition may really crystallise or unmix.", "cell": "Number 4 of 6. One cell's values scatter about the glass's.", "atoms_in_the_cell": {"Al": 13, "N": 7, "O": 57, "Si": 24}, "structure": {"method": "A learned potential's quench, last relaxed in r²SCAN+rVV10 by our DFT code.", "cubic_cell_side_angstrom": 10.981, "positions_angstrom": {"Al": [[2.0, 10.05, 10.65], [2.33, 2.97, 5.71], [9.18, 10.75, 9.95], [10.77, 1.19, 4.43], [8.13, 9.75, 1.4], [7.61, 5.17, 2.87], [0.84, 7.03, 0.03], [8.98, 5.56, 0.34], [7.32, 8.16, 9.67], [10.05, 7.24, 2.66], [7.76, 3.57, 5.84], [0.02, 4.55, 9.53], [5.48, 0.76, 2.15]], "N": [[1.73, 0.13, 9.19], [3.78, 0.28, 2.78], [9.66, 10.91, 0.89], [2.55, 6.62, 10.46], [1.4, 10.37, 1.45], [7.7, 3.8, 4.03], [2.61, 2.54, 1.61]], "O": [[3.64, 9.68, 0.5], [1.96, 2.31, 7.51], [6.16, 10.29, 1.18], [9.38, 1.68, 3.2], [5.48, 5.5, 5.92], [6.83, 2.88, 9.63], [5.12, 10.8, 9.64], [2.81, 8.27, 5.65], [7.57, 4.17, 7.41], [3.83, 6.09, 8.0], [0.84, 4.3, 2.63], [10.53, 3.43, 8.2], [2.8, 8.64, 2.99], [7.55, 8.14, 7.99], [1.25, 9.87, 6.89], [9.16, 4.04, 10.35], [8.21, 1.88, 5.53], [8.93, 1.4, 9.54], [3.01, 4.46, 6.13], [4.41, 6.96, 4.05], [7.73, 6.81, 10.79], [7.14, 4.84, 1.11], [3.31, 2.12, 9.93], [8.23, 2.18, 0.92], [5.08, 6.44, 0.69], [1.21, 1.2, 3.49], [8.06, 9.51, 10.54], [4.07, 4.25, 0.01], [6.05, 8.05, 5.78], [1.81, 6.43, 4.11], [6.19, 10.26, 7.22], [8.26, 9.41, 5.79], [9.84, 7.97, 4.17], [10.24, 9.93, 8.88], [1.28, 5.25, 8.51], [10.73, 0.9, 7.34], [0.45, 2.61, 5.61], [9.79, 8.55, 1.5], [6.91, 6.44, 3.8], [1.06, 4.07, 10.91], [10.89, 2.26, 1.21], [10.43, 6.13, 10.44], [4.02, 0.91, 7.65], [3.8, 9.33, 7.81], [6.23, 5.34, 9.48], [10.22, 10.57, 4.58], [5.13, 1.94, 0.92], [1.83, 7.74, 8.14], [6.72, 1.24, 3.24], [9.15, 5.84, 2.13], [0.65, 8.8, 10.75], [3.25, 2.4, 4.39], [5.02, 3.76, 7.77], [0.67, 6.82, 1.85], [3.01, 5.63, 1.95], [8.1, 9.69, 3.13], [5.69, 8.4, 10.21]], "Si": [[0.45, 10.62, 8.09], [2.44, 8.8, 7.11], [1.61, 5.72, 2.68], [3.62, 5.75, 0.45], [10.9, 9.69, 1.08], [7.04, 8.94, 6.7], [4.3, 4.96, 6.92], [2.96, 7.6, 4.22], [6.39, 5.8, 0.04], [5.23, 9.76, 10.87], [8.28, 2.64, 10.31], [2.8, 1.37, 8.64], [2.89, 10.0, 2.14], [1.12, 3.3, 1.31], [9.1, 9.42, 4.41], [9.56, 1.5, 1.55], [4.85, 10.54, 8.04], [7.86, 2.1, 3.93], [2.72, 1.6, 3.09], [0.26, 2.4, 7.27], [6.43, 4.02, 8.55], [2.4, 6.34, 8.76], [5.77, 6.74, 4.88], [3.83, 2.69, 0.4]]}}, "density": {"method": "The volume that VASP's r²SCAN+rVV10 gave after the learned potential's quench.", "known_error": "It was 4% from the measured density (root mean square) in 45 oxide glasses and dense films.", "g_per_cm3": 2.55}, "thermal_conductivity": {"method": "Calculated by the harmonic theory of Allen and Feldman, in r²SCAN+rVV10 without spin, by our plane-wave PAW DFT code. That relaxed the cell's atoms again at its volume, to 0.003 eV/Å, and found its force constants by perturbation theory, at 500 eV and Γ. They were interpolated to 4×4×4 wavevectors, with the long-ranged forces of the Born charges. A mode's diffusivity sums its couplings to the others by the heat flux, and we gave that sum's delta function a Gaussian's standard deviation of 1.5 meV, which is four spacings of the lower half of the modes. The modes have Bose–Einstein statistics, and the structure is frozen at every temperature. Anharmonicity, the long free paths of sound waves, any electrons' heat and a film's interfaces are left out.", "known_error": "It usually reads low, and it failed its check on films. For about 55 bulk oxide glasses at room temperature, it gave a median 0.8 of the measured value, and 0.65 to 1.1 for eight in ten. About a quarter of those were measured as diffusivities, which we multiplied by our own heat capacities. For 19 oxide and nitride films the median was 0.8 too, but that range was 0.5 to 1.6, and it predicted the changes between one laboratory's films no better than assuming none. In–Zn and In–Ga–Zn oxides read 0.45 to 0.75, and no oxide of Hf or Zr could be checked. Other temperatures are nearly unchecked, and the cold values can be much lower still, as Si₃N₄'s was at 100 K.", "at_300_k_w_per_m_k": 0.966, "along_x_y_and_z_at_300_k_w_per_m_k": [0.903, 0.914, 1.08], "by_temperature_w_per_m_k": {"100 K": 0.443, "150 K": 0.643, "200 K": 0.785, "250 K": 0.889, "300 K": 0.966, "400 K": 1.07, "500 K": 1.14, "600 K": 1.18}}, "dielectric_response": {"method": "Perturbation theory in r²SCAN+rVV10 by our DFT code, on a shifted 2×2×2 mesh, with the ions' part from the harmonic modes at Γ. One soft mode can dominate that part in a cell.", "known_error": "These weren't themselves checked against measurements. In 356 oxide cells both constants were a median 2% above those of a method in VASP, whose static constant erred by about 25% against measured oxides. That one was 1.6 to 1.8 times too high for five of nine films with much La or Zr, and only 0.4 to 0.6 of the four highest measured constants, those of Nb₂O₅, SrTa₂O₆, LaLuO₃ and a bismuth borate.", "electronic_dielectric_constant": 2.51, "static_dielectric_constant": 5.33, "mean_born_charges_e": {"Al": 2.66, "N": -1.96, "O": -1.7, "Si": 3.16}}, "run_times": ["r²SCAN+rVV10 relaxation, perturbation theory with a field and Allen–Feldman sums in our DFT code (101 atoms): 358 s on 16 vCPUs (AMD EPYC)."]}